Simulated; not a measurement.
{"formula": "Sr3ZrTi2O9", "space_group": "C2/m", "property": "electric field gradients and quadrupole couplings", "method": {"name": "r²SCAN", "program": "dft", "known_error": "In our tests on 74 crystals, 83 quadrupole couplings of various elements lay typically 10% from the measured ones, and within 25% four times in five, though small ones can be far off."}, "notes": ["The gradients are for atoms at rest. Vzz is the tensor's principal value of largest size. A coupling is the size of eQVzz/h, for the isotope's tabulated quadrupole moment Q (Stone, IAEA, INDC(NDS)-0833, 2021). A site's number counts its element's sites in the structure's order.", "The remaining notes are on the crystal's structure and ground state.", "The gap in r²SCAN is typically 20 to 30% too narrow, by our tests."], "structure": {"cell": {"a": 7.921, "b": 8.026, "c": 12.522, "beta": 108.39}, "sites": [["Sr", "4g", 0, 0.2485, 0], ["Sr", "8j", 0.1702, 0.2495, 0.3396], ["Zr", "4i", 0.3343, 0, 0.1664], ["Ti", "2c", 0, 0, 0.5], ["Ti", "2d", 0, 0.5, 0.5], ["Ti", "4i", 0.1654, 0, 0.8288], ["O", "4h", 0, 0.2496, 0.5], ["O", "4i", 0.0469, 0, 0.6632], ["O", "4i", 0.0637, 0, 0.1427], ["O", "4i", 0.2601, 0, 0.5213], ["O", "4i", 0.2877, 0, 0.9939], ["O", "4i", 0.3843, 0, 0.3403], ["O", "4i", 0.3934, 0, 0.8034], ["O", "8j", 0.1644, 0.2424, 0.8313]], "relaxed_in": "r²SCAN", "starting_structure": "a calculated one from the Materials Project"}, "values": {"sites": {"Sr1": {"Vzz_1e21_V_per_m2": -4.15, "asymmetry": 0.11, "isotope": "87Sr", "quadrupole_coupling_size_MHz": 30.6, "highest_NQR_line_MHz": 5.1}, "Sr2": {"Vzz_1e21_V_per_m2": -3.52, "asymmetry": 0.05, "isotope": "87Sr", "quadrupole_coupling_size_MHz": 26.0, "highest_NQR_line_MHz": 4.33}, "Zr": {"Vzz_1e21_V_per_m2": 1.34, "asymmetry": 0.2, "isotope": "91Zr", "quadrupole_coupling_size_MHz": 5.68, "highest_NQR_line_MHz": 1.69}, "Ti1": {"Vzz_1e21_V_per_m2": -2.3, "asymmetry": 0.42, "Vzz_axis": "towards a neighbouring O", "isotope": "49Ti", "quadrupole_coupling_size_MHz": 13.7, "highest_NQR_line_MHz": 2.89}, "Ti2": {"Vzz_1e21_V_per_m2": -5.12, "asymmetry": 0.16, "Vzz_axis": "towards a neighbouring O", "isotope": "49Ti", "quadrupole_coupling_size_MHz": 30.6, "highest_NQR_line_MHz": 6.54}, "Ti3": {"Vzz_1e21_V_per_m2": 2.49, "asymmetry": 0.12, "Vzz_axis": "towards a neighbouring O", "isotope": "49Ti", "quadrupole_coupling_size_MHz": 14.9, "highest_NQR_line_MHz": 3.18}, "O1": {"Vzz_1e21_V_per_m2": 2.47, "asymmetry": 0.49, "isotope": "17O", "quadrupole_coupling_size_MHz": 1.53, "highest_NQR_line_MHz": 0.44}, "O2": {"Vzz_1e21_V_per_m2": 1.81, "asymmetry": 0.27, "isotope": "17O", "quadrupole_coupling_size_MHz": 1.12, "highest_NQR_line_MHz": 0.331}, "O3": {"Vzz_1e21_V_per_m2": 0.56, "asymmetry": 0.11, "isotope": "17O", "quadrupole_coupling_size_MHz": 0.346, "highest_NQR_line_MHz": 0.104}, "O4": {"Vzz_1e21_V_per_m2": 2.49, "asymmetry": 0.7, "isotope": "17O", "quadrupole_coupling_size_MHz": 1.54, "highest_NQR_line_MHz": 0.429}, "O5": {"Vzz_1e21_V_per_m2": 0.79, "asymmetry": 0.7, "isotope": "17O", "quadrupole_coupling_size_MHz": 0.488, "highest_NQR_line_MHz": 0.136}, "O6": {"Vzz_1e21_V_per_m2": -0.46, "asymmetry": 0.15, "isotope": "17O", "quadrupole_coupling_size_MHz": 0.287, "highest_NQR_line_MHz": 0.086}, "O7": {"Vzz_1e21_V_per_m2": -0.4, "asymmetry": 0.59, "isotope": "17O", "quadrupole_coupling_size_MHz": 0.25, "highest_NQR_line_MHz": 0.071}, "O8": {"Vzz_1e21_V_per_m2": 0.47, "asymmetry": 0.58, "isotope": "17O", "quadrupole_coupling_size_MHz": 0.289, "highest_NQR_line_MHz": 0.082}}}, "ground_state": {"method": "r²SCAN", "program": "dft", "energy_above_hull_meV_per_atom": 17, "magnetic_order": "none"}, "run_times": {"this_property": ["r²SCAN single point with electric field gradients (30 atoms, 120 k-points): 18 s on 16 vCPUs (AMD EPYC)."]}}